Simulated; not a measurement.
{"subject": "A step of wet etching: the Si–Ge bond of SiH(GeH₃)(OH)–GeH₃, attacked in water by H₂O₂ with NH₃, as an oxidant, with 3 further water molecules", "context": "The cluster is a free molecule that stands for one site of SiGe, with no lattice to hold it. The etchant is met in the SC-1 clean. Clusters and etchants are crossed systematically, so this needn't be a workable etch, and one step's rate isn't a film's etch rate.", "cluster_smiles": "O[SiH:1]([GeH3])[GeH3:2]", "etchant_smiles": "[OH:3][OH:4].N", "numbered_atoms": "1 is the centre, 2 leaves it, and 3 or an atom like it attacks, and parts from 4. Protons on N, O, S and halogens are free to move, so the names are of the starting forms.", "total_charge": 0, "method": {"search": "A learned potential (OrbMol-v2), with a correction for the solvent that we fitted to DFT, searched at random for the complexes, intermediates and saddles, with protons passing directly or by way of the other molecules. It kept only paths on which the named etchant breaks the named bond, though a water may bind the centre too, and which leave the cluster's other bonds whole. So an attack by another of the molecules, on another bond or on a capping group may be faster. Most of that search ran on a quicker network that we taught to copy the potential, which then refined the lowest. All structures are closed shells, so no path by way of radicals, or of the solid's own electrons and holes, was searched.", "structures_and_vibrations": "B3LYP-D4 in PySCF, in a C-PCM continuum of water with SMD's radii (but at least 2 Å for metals), then converged the lowest candidates, followed each saddle downhill to both its ends by relaxations in short steps, and gave the vibrations, by differences of its forces. Its basis is def2-SVP on H to F, and def2-TZVP on heavier atoms without the main groups' f functions, with diffuse functions on N, chalcogens and halogens. Every structure, vibration and energy here is from DFT or beyond. ", "energies": "Final energies are single points by PySCF, in the def2-TZVPD basis with density fitting, in SMD's continuum of water at 25 °C, with SMD18's radii for Br and I and at least 2 Å for each metal. Elements past Kr have def2's scalar-relativistic core potentials, and there is no other relativity, no spin–orbit coupling and no counterpoise correction. The second continuum is C-PCM, with 1.2 times the van der Waals radii (1.32 Å for H, and at least 2.4 Å for metals) and no surface tensions. The values in a vacuum are on the same structures. There most ions with two or more negative charges don't bind their last electrons, which only the basis holds in. CCSD(T) is a composite estimate of its basis limit in a vacuum, with ωB97M-V's solvation energy added: Hartree–Fock in quadruple zeta, MP2's correlation extrapolated from triple and quadruple zeta (both by PySCF), and Psi4's DLPNO-CCSD(T) less its local MP2 in triple zeta, with its normal cut-offs, but for a tight one on pairs and looser ones on triples. The bases are jun-cc-pV(n+d)Z for H, B to F and Al to Cl, cc-pwCVnZ for the d block, and aug-cc-pwCVnZ less its highest diffuse shell for the heavier p block, with core potentials from Cu on. The d block's outer cores and the heavier p block's d shells are correlated, and other cores are frozen. On 14 small reactions of ours, the local approximation was 0.014 eV (0.6% of their mean size) from canonical CCSD(T) on average, and at most 0.04 eV (3%), and bound every complex a little too weakly.", "charges_and_bond_orders": "Charges, Wiberg's bond orders (both in intrinsic atomic orbitals) and frontier levels are ωB97M-V's in SMD. Atoms are numbered by their lines in that point's own structure, and angles are in degrees.", "free_energies": "A free energy adds to each method's energy the zero-point and thermal terms of a rigid rotor and harmonic oscillator, with Grimme's free-rotor entropy for soft modes, at 1 mol/L. Each state is the lowest arrangement that was found for it, with no symmetry number or entropy of conformers, so values are for one bond. Changes of conformer and of hydrogen bonds, the moves of protons away from an intermediate's centre or within the reactants' and products' complexes, and a metal's uptake of water are all taken to be fast.", "barriers_and_rates": "The barrier is the largest rise in free energy along the path, from the separate reactants, their complex, or any intermediate that is reached before that rise's top. B3LYP-D4, with estimated thermal terms, judges which minima off the path are so reached. But where such a minimum seemed deep enough to raise the barrier, and its way in lay within about 30 kJ/mol of that top, ωB97M-V at 25 °C settles it for all methods. Every method's barrier is along the path that is lowest by ωB97M-V, which needn't be its own lowest. Rates are Eyring's, with no tunnelling or recrossing. The continuum is that of pure water at 25 °C at every temperature, which is a rough stand-in for a hot or concentrated bath, and its own entropy is counted in the energy. Bringing molecules together costs a gas's entropy here, so a barrier from the separate reactants probably grows too fast with temperature, by roughly 15 kJ/mol in 100 K, and these rates give no reliable activation energy."}, "known_errors": "These calculations missed their check against measurements, in every method. On 31 measured rates of molecules in water, ωB97M-V's barriers are 13 kJ/mol (17%) off on average, which is over a hundredfold in rate. It orders 49 of 53 clearly different pairs of molecules' rates rightly, but its differences are about as far off as the measured ones are large. Against 19 etch rates of Si, Ge and their compounds, each taken as one site's barrier, it's 27 kJ/mol (30%) off, and orders only 16 of 21 clear pairs rightly, so it doesn't predict selectivities. Its 22 activation energies are 30 kJ/mol (51%) too low on average. No molecule tested an oxidation, fluoride's attack on Si, or any bond of Si or Ge but Si–O, and nothing tested HfO₂, ZrO₂, a low-k film or any III–V compound but AlN. For bonds of Ge, ωB97M-V rightly makes SiGe slower than Si in TMAH, but with a barrier 40 kJ/mol (46%) too high. That of Ge in H₂O₂ is 57 (83%) too high, which wrongly makes it slower than Si there, though it really etches far faster. In our oxidations by peroxides, ωB97M-V is on average 14 kJ/mol (about 12% of the barrier) above CCSD(T) at 100 highest saddles whose O–O is over 1.7 Å, by up to 49, but on average level with it at 292 shorter ones. So a barrier with a long O–O is probably too high, and its choice between two mechanisms with unlike O–O lengths is unreliable. The products' complex is the lowest oxidised form that was found, which may lie further steps beyond the last saddle. In our own tests, three new searches in place of the one, with an earlier and less thorough way of following them up, moved 102 barriers by 4 kJ/mol (6%) on average, 13 of them by over 10, and by at most 26. Converging and vibrating the structures again in a triple-zeta basis on every atom moved 21 smaller cases' barriers by 1.2 kJ/mol (1.4%) on average, and by at most 4. The forces leave out the grid's response. Adding it, on a finer grid, moved 34 structures' free energies by 0.3 kJ/mol on average (0.4% of a typical barrier), and by at most 3.", "separate_reactants": {"about": "The zero of every level is the cluster alone at 1 mol/L, and the etchant together with its waters at 1 mol/L, each in the continuum. That leaves out the coming together of NH₃ and H₂O₂ from a dilute bath, whose free energy is +3 kJ/mol by ωB97M-V at 1 mol/L, from three waters round each.", "cluster": {"centre": "Si2", "centre's_charge": 0.78, "centre's_neighbours": [{"atoms": "Si2–Ge4", "group": "GeH₃, which leaves", "length_ang": 2.397, "bond_order": 0.95, "charge": 0.18}, {"atoms": "Si2–O1", "group": "OH", "length_ang": 1.675, "bond_order": 0.74, "charge": -0.91, "hydrogen_bonds_accepted": 0, "angle_from_the_leaving_atom": 111}, {"atoms": "Si2–Ge3", "group": "GeH₃", "length_ang": 2.397, "bond_order": 0.95, "charge": 0.18, "angle_from_the_leaving_atom": 110}, {"atoms": "Si2–H6", "group": "H", "length_ang": 1.485, "bond_order": 0.93, "charge": -0.14, "angle_from_the_leaving_atom": 110}], "highest_filled_eV": -9.087, "lowest_empty_eV": 0.9}, "etchant_with_its_waters": {"molecules": "H₂O₂ + NH₃ + 3 H₂O", "highest_filled_eV": -10.094}}, "mechanism": "oxidation in several steps", "lowest_path_found": [{"point": "the reactants' complex", "molecules": "Ge₂SiH₇O⁻ + H₂O₂ + NH₄⁺ + 3 H₂O", "free_energy_at_25_C_kJ_per_mol": {"ωB97M-V": 20.5, "PBE0-D3(BJ)": 12.7, "r²SCAN-D4": 9.5, "LC-ωPBE-D3(BJ)": 18.2, "ωB97M-V in C-PCM": 21.2}, "energy_without_thermal_terms_by_ωB97M-V_kJ_per_mol": -44.6, "centre": "Si2", "centre's_charge": 0.8, "centre's_neighbours": [{"atoms": "Si2–Ge4", "group": "GeH₃, which leaves", "length_ang": 2.404, "bond_order": 0.93, "charge": 0.14}, {"atoms": "Si2–O1", "group": "O", "length_ang": 1.621, "bond_order": 0.88, "charge": -1.01, "hydrogen_bonds_accepted": 3, "angle_from_the_leaving_atom": 111}, {"atoms": "Si2–Ge3", "group": "GeH₃", "length_ang": 2.402, "bond_order": 0.93, "charge": 0.15, "angle_from_the_leaving_atom": 108}, {"atoms": "Si2–H12", "group": "H", "length_ang": 1.498, "bond_order": 0.88, "charge": -0.18, "angle_from_the_leaving_atom": 107}]}, {"point": "saddle 1", "what": "Between the two ends of its descents, Si2–O6 forms and H20 moves from O6 to N7.", "unstable_mode_per_cm": "760i", "that_mode_mostly_changes": ["O6–H20", "N7–H20"], "free_energy_at_25_C_kJ_per_mol": {"ωB97M-V": 37.0, "PBE0-D3(BJ)": 38.3, "r²SCAN-D4": 30.6, "LC-ωPBE-D3(BJ)": 38.7, "ωB97M-V in C-PCM": 43.0}, "energy_without_thermal_terms_by_ωB97M-V_kJ_per_mol": -15.7, "centre": "Si2", "centre's_charge": 0.78, "centre's_neighbours": [{"atoms": "Si2–Ge4", "group": "GeH₃, which leaves", "length_ang": 2.394, "bond_order": 0.95, "charge": 0.18}, {"atoms": "Si2–O1", "group": "OH", "length_ang": 1.701, "bond_order": 0.68, "charge": -0.93, "hydrogen_bonds_accepted": 0, "angle_from_the_leaving_atom": 107}, {"atoms": "Si2–Ge3", "group": "GeH₃", "length_ang": 2.396, "bond_order": 0.94, "charge": 0.18, "angle_from_the_leaving_atom": 112}, {"atoms": "Si2–O6", "group": "O(O)", "length_ang": 2.624, "bond_order": 0.11, "charge": -0.47, "hydrogen_bonds_accepted": 2, "angle_from_the_leaving_atom": 79}, {"atoms": "Si2–H12", "group": "H", "length_ang": 1.477, "bond_order": 0.93, "charge": -0.14, "angle_from_the_leaving_atom": 115}], "other_changing_bonds": [{"atoms": "O6–H20", "length_ang": 1.245, "bond_order": 0.4}, {"atoms": "N7–H20", "length_ang": 1.259, "bond_order": 0.47}]}, {"point": "intermediate 1", "what": "an adduct", "molecules": "Ge₂SiH₉O₃⁻ + NH₄⁺ + 3 H₂O", "free_energy_at_25_C_kJ_per_mol": {"ωB97M-V": 29.1, "PBE0-D3(BJ)": 34.0, "r²SCAN-D4": 25.2, "LC-ωPBE-D3(BJ)": 35.1, "ωB97M-V in C-PCM": 33.9}, "energy_without_thermal_terms_by_ωB97M-V_kJ_per_mol": -40.1, "centre": "Si2", "centre's_charge": 0.84, "centre's_neighbours": [{"atoms": "Si2–Ge4", "group": "GeH₃, which leaves", "length_ang": 2.406, "bond_order": 0.92, "charge": 0.14}, {"atoms": "Si2–O1", "group": "OH", "length_ang": 1.776, "bond_order": 0.55, "charge": -0.96, "hydrogen_bonds_accepted": 0, "angle_from_the_leaving_atom": 96}, {"atoms": "Si2–Ge3", "group": "GeH₃", "length_ang": 2.424, "bond_order": 0.88, "charge": 0.12, "angle_from_the_leaving_atom": 117}, {"atoms": "Si2–O6", "group": "O(O)", "length_ang": 1.922, "bond_order": 0.4, "charge": -0.51, "hydrogen_bonds_accepted": 2, "angle_from_the_leaving_atom": 91}, {"atoms": "Si2–H12", "group": "H", "length_ang": 1.489, "bond_order": 0.89, "charge": -0.18, "angle_from_the_leaving_atom": 119}]}, {"point": "saddle 2", "what": "Between the two ends of its descents, Ge4–O5 forms, Si2–Ge4 breaks, O5–O6 breaks and H19 moves from N7 to O6.", "unstable_mode_per_cm": "409i", "that_mode_mostly_changes": ["O5–O6", "Ge4–O5"], "free_energy_at_25_C_kJ_per_mol": {"ωB97M-V": 47.1, "PBE0-D3(BJ)": 35.9, "r²SCAN-D4": 9.1, "LC-ωPBE-D3(BJ)": 67.6, "ωB97M-V in C-PCM": 49.1}, "energy_without_thermal_terms_by_ωB97M-V_kJ_per_mol": -19.7, "centre": "Si2", "centre's_charge": 0.98, "centre's_neighbours": [{"atoms": "Si2–Ge4", "group": "GeH₃, which leaves", "length_ang": 2.568, "bond_order": 0.63, "charge": 0.08}, {"atoms": "Si2–O1", "group": "OH", "length_ang": 1.761, "bond_order": 0.54, "charge": -0.88, "hydrogen_bonds_accepted": 2, "angle_from_the_leaving_atom": 165}, {"atoms": "Si2–Ge3", "group": "GeH₃", "length_ang": 2.404, "bond_order": 0.9, "charge": 0.12, "angle_from_the_leaving_atom": 93}, {"atoms": "Si2–O5", "group": "O(O)", "length_ang": 1.728, "bond_order": 0.63, "charge": -0.56, "hydrogen_bonds_accepted": 1, "angle_from_the_leaving_atom": 73}, {"atoms": "Si2–H12", "group": "H", "length_ang": 1.497, "bond_order": 0.85, "charge": -0.2, "angle_from_the_leaving_atom": 88}], "other_changing_bonds": [{"atoms": "Ge4–O5", "length_ang": 2.656, "bond_order": 0.13}, {"atoms": "O5–O6", "length_ang": 1.614, "bond_order": 0.83}]}, {"point": "the products' complex", "molecules": "Ge₂SiH₇O₂⁻ + NH₄⁺ + 4 H₂O", "free_energy_at_25_C_kJ_per_mol": {"ωB97M-V": -431.9, "PBE0-D3(BJ)": -418.5, "r²SCAN-D4": -430.9, "LC-ωPBE-D3(BJ)": -428.6, "ωB97M-V in C-PCM": -426.6}, "energy_without_thermal_terms_by_ωB97M-V_kJ_per_mol": -500.0, "centre": "Si2", "centre's_charge": 1.26, "centre's_neighbours": [{"atoms": "Si2–Ge4", "group": "GeH₃(O), which leaves", "length_ang": 3.157, "bond_order": 0, "charge": 0.82}, {"atoms": "Si2–O1", "group": "O", "length_ang": 1.607, "bond_order": 0.9, "charge": -1.03, "hydrogen_bonds_accepted": 3}, {"atoms": "Si2–Ge3", "group": "GeH₃", "length_ang": 2.406, "bond_order": 0.87, "charge": 0.09}, {"atoms": "Si2–O6", "group": "O(Ge)", "length_ang": 1.655, "bond_order": 0.74, "charge": -0.99, "hydrogen_bonds_accepted": 0}, {"atoms": "Si2–H12", "group": "H", "length_ang": 1.493, "bond_order": 0.85, "charge": -0.21}]}], "barrier": {"at_25_C_kJ_per_mol": {"ωB97M-V": 47.1, "PBE0-D3(BJ)": 38.3, "r²SCAN-D4": 30.6, "LC-ωPBE-D3(BJ)": 67.6, "ωB97M-V in C-PCM": 49.1}, "range_over_the_methods_kJ_per_mol": 37.0, "that_range_as_percent_of_ωB97M-V's_barrier": 79, "by_ωB97M-V_it_runs": "from the separate reactants to saddle 2", "its_parts_by_ωB97M-V_kJ_per_mol": {"energy_in_a_vacuum": -19.7, "the_continuum": 0.0, "zero_point_energy": 7.9, "thermal_enthalpy": -1.4, "minus_T_times_entropy": 60.3}, "the_same_rise_by_the_structures'_B3LYP-D4_kJ_per_mol": 44.1}, "rates": [{"celsius": 25, "barrier_by_ωB97M-V_kJ_per_mol": 47.1, "log10_of_the_rate_per_second_with_1_mol_per_L_of_etchant_with_its_parts_together": {"ωB97M-V": 4.5, "PBE0-D3(BJ)": 6.1, "r²SCAN-D4": 7.4, "LC-ωPBE-D3(BJ)": 1.0, "ωB97M-V in C-PCM": 4.2}}, {"celsius": 80, "barrier_by_ωB97M-V_kJ_per_mol": 58.1, "log10_of_the_rate_per_second_with_1_mol_per_L_of_etchant_with_its_parts_together": {"ωB97M-V": 4.3, "PBE0-D3(BJ)": 5.7, "r²SCAN-D4": 6.8, "LC-ωPBE-D3(BJ)": 1.2, "ωB97M-V in C-PCM": 4.0}}], "net_reaction": {"about": "That bond's reaction with the neutral reagent, between separate molecules in the continuum with no explicit water, each at 1 mol/L but for water, which is pure. The path's own products may differ from these, as by taking up water. Against eight measured equilibria, ωB97M-V's net reactions are 28 kJ/mol (109%) too favourable for the four in which HF replaces a borate's OH, and 6 (47%) off on average for the rest.", "smiles": "OO + O[SiH]([GeH3])[GeH3] >> O + O[SiH]([GeH3])[O][GeH3]", "free_energy_at_25_C_kJ_per_mol": {"ωB97M-V": -455.6, "PBE0-D3(BJ)": -433.3, "r²SCAN-D4": -444.5, "LC-ωPBE-D3(BJ)": -449.2, "CCSD(T)": -461.8, "ωB97M-V in C-PCM": -452.2}, "energy_without_thermal_terms_by_ωB97M-V_kJ_per_mol": -470.1}, "starts_in_the_search": 8538, "series": ["Si(GeH₃)–GeH₃, with H or OH on the centre, in which what changes is the number of OH groups on the centre", "SiH(GeH₃)(OH)–GeH₃ with each etchant"], "structures_ang": {"the separate cluster": ["O -0.888 0.195 2.021", "Si 0.234 -0.151 0.826", "Ge 0.859 1.815 -0.393", "Ge -0.575 -1.838 -0.672", "H -1.759 0.521 1.744", "H 1.406 -0.667 1.578", "H 1.937 1.473 -1.443", "H 1.424 2.909 0.540", "H -0.359 2.405 -1.136", "H -1.830 -1.343 -1.421", "H -0.950 -3.135 0.079", "H 0.502 -2.183 -1.724"], "the reactants' complex": ["O -0.009 -0.783 0.030", "Si -0.984 -1.909 -0.610", "Ge -3.155 -1.888 0.420", "Ge -1.294 -1.567 -2.969", "O -0.803 0.674 2.015", "O -1.226 1.885 1.349", "N 0.870 1.303 -1.386", "O 2.471 -1.071 0.860", "O 2.950 1.260 2.171", "O 1.249 2.934 0.919", "H 0.158 1.649 -2.036", "H -0.438 -3.294 -0.446", "H -3.095 -2.174 1.940", "H -3.848 -0.515 0.251", "H -4.100 -2.947 -0.199", "H 0.046 -1.584 -3.748", "H -2.201 -2.646 -3.608", "H -1.952 -0.196 -3.261", "H -0.512 0.082 1.241", "H -0.370 2.372 1.232", "H 1.716 1.069 -1.914", "H 0.505 0.437 -0.866", "H 1.085 2.036 -0.681", "H 2.528 -1.850 1.432", "H 1.515 -1.035 0.552", "H 2.708 1.131 3.101", "H 2.778 0.382 1.735", "H 1.904 2.384 1.430", "H 1.505 3.859 1.045"], "saddle 1": ["O -0.419 4.344 -0.596", "Si -0.304 2.693 -0.207", "Ge 0.757 1.655 -2.088", "Ge -2.537 1.900 0.134", "O -0.077 0.136 2.050", "O 0.133 0.240 0.616", "N -1.118 -1.690 -0.368", "O 2.612 -0.637 0.201", "O 1.578 -3.146 0.079", "O 0.564 -2.482 2.548", "H -0.938 4.577 -1.380", "H 0.521 2.781 1.014", "H 0.441 2.461 -3.372", "H 0.288 0.206 -2.334", "H 2.298 1.619 -1.952", "H -3.569 3.018 -0.163", "H -2.870 0.727 -0.815", "H -2.804 1.415 1.575", "H 0.181 -0.803 2.249", "H -0.529 -0.693 0.125", "H -0.454 -2.470 -0.414", "H -1.920 -1.980 0.197", "H -1.453 -1.490 -1.313", "H 1.704 -0.240 0.351", "H 2.937 -0.213 -0.608", "H 2.255 -3.839 0.053", "H 2.070 -2.286 0.021", "H -0.254 -2.975 2.711", "H 0.906 -2.829 1.687"], "intermediate 1": ["O -0.287 3.683 -0.481", "Si -0.314 1.977 0.016", "Ge 0.640 1.185 -2.067", "Ge -2.705 1.818 0.235", "O -0.565 -0.093 1.902", "O -0.126 0.135 0.530", "N -1.299 -2.011 -0.667", "O 2.223 -1.180 0.416", "O 1.154 -3.437 -0.769", "O 1.933 -0.315 3.060", "H -0.779 3.879 -1.293", "H 0.492 2.316 1.221", "H 0.053 1.983 -3.261", "H 0.447 -0.311 -2.418", "H 2.173 1.430 -2.128", "H -3.258 2.474 1.529", "H -3.426 2.564 -0.922", "H -3.268 0.373 0.221", "H 0.294 -0.105 2.397", "H -0.929 -1.115 -0.241", "H -1.698 -1.819 -1.591", "H -0.495 -2.672 -0.756", "H -2.023 -2.416 -0.066", "H 1.377 -0.655 0.377", "H 2.841 -0.712 -0.167", "H 1.250 -4.192 -0.169", "H 1.636 -2.695 -0.329", "H 2.366 0.537 3.224", "H 2.294 -0.623 2.199"], "saddle 2": ["O -0.117 -2.213 -1.020", "Si 0.902 -0.819 -1.366", "Ge -0.800 0.727 -2.065", "Ge 2.726 0.988 -1.348", "O 1.496 -0.735 0.255", "O 0.889 -1.775 1.330", "N -1.591 -0.576 2.033", "O 1.479 1.376 2.070", "O -2.724 -1.820 -0.262", "O -1.108 2.237 2.025", "H 1.492 0.647 1.408", "H 1.633 -1.463 -2.503", "H -2.042 0.077 -2.729", "H -1.332 1.541 -0.861", "H -0.253 1.768 -3.073", "H 2.474 2.335 -0.607", "H 2.924 1.399 -2.844", "H 4.146 0.545 -0.882", "H -0.632 -0.972 1.914", "H 0.453 -2.379 0.685", "H -1.992 -0.894 2.920", "H -2.167 -0.926 1.237", "H -1.539 0.466 2.022", "H -0.051 -2.920 -1.679", "H 2.105 2.027 1.718", "H -3.120 -1.235 -0.926", "H -1.812 -1.999 -0.600", "H -1.301 2.567 1.134", "H -0.139 2.026 2.013"], "the products' complex": ["O -0.532 -0.744 -0.331", "Si -1.898 -0.370 -1.091", "Ge -1.388 0.877 -3.084", "Ge -2.587 2.035 0.835", "O 1.062 -2.834 -0.534", "O -2.916 0.555 -0.169", "N 1.494 1.001 -0.414", "O 1.940 -2.160 2.016", "O -0.405 -0.693 2.320", "O 3.534 -0.094 1.235", "H 3.010 -0.863 1.583", "H -2.702 -1.575 -1.449", "H -0.628 2.187 -2.753", "H -0.480 0.099 -4.072", "H -2.639 1.302 -3.894", "H -3.525 3.122 0.291", "H -2.920 1.649 2.283", "H -1.105 2.408 0.661", "H 0.399 -2.080 -0.513", "H 1.160 1.908 -0.074", "H 1.833 1.117 -1.374", "H 2.275 0.664 0.194", "H 0.682 0.298 -0.396", "H 1.700 -2.516 1.127", "H 1.138 -1.644 2.266", "H -0.275 0.234 2.569", "H -0.505 -0.679 1.323", "H 3.751 0.439 2.015", "H 0.528 -3.642 -0.569"]}, "run_times": ["search by a learned potential (OrbMol-v2) plus a model of solvation (29 atoms): 660 s on 32 vCPUs (AMD EPYC).", "convergence of saddles, with the descents to their ends, by B3LYP-D4 in C-PCM water, in PySCF, 2 runs (29 atoms): 949 to 1,499 s each on 8 vCPUs (AMD EPYC, Intel Xeon).", "relaxation of the lowest candidates by B3LYP-D4 in C-PCM water, in PySCF, 4 runs (29 atoms): 45 to 894 s each on 8 vCPUs (AMD EPYC, Intel Xeon).", "vibrations by B3LYP-D4 in C-PCM water, in PySCF, 5 runs (29 atoms): 554 to 759 s each on 32 vCPUs (AMD EPYC, Intel Xeon).", "search by a learned potential (OrbMol-v2) plus a model of solvation, 3 runs (12 to 17 atoms): 19 to 508 s each on 16 vCPUs (AMD EPYC).", "relaxation of the lowest candidates by B3LYP-D4 in C-PCM water, in PySCF, 5 runs (3 to 17 atoms): 17 to 210 s each on 4 vCPUs (AMD EPYC).", "vibrations by B3LYP-D4 in C-PCM water, in PySCF, 3 runs (3 to 12 atoms): 7 to 295 s each on 4 vCPUs (AMD EPYC).", "vibrations by B3LYP-D4 in C-PCM water, in PySCF, 2 runs (13 to 17 atoms): 131 to 136 s each on 16 vCPUs (AMD EPYC, Intel Xeon).", "search by a learned potential (OrbMol-v2) plus a model of solvation, 2 runs (3 to 4 atoms): 10 to 60 s each on 4 vCPUs (AMD EPYC).", "def2-TZVPD single points in PySCF, in four functionals in SMD water, and in ωB97M-V also in C-PCM and a vacuum, 5 runs (29 atoms): 535 to 721 s each on 8 vCPUs (AMD EPYC, Intel Xeon).", "def2-TZVPD single points in PySCF, in four functionals in SMD water, and in ωB97M-V also in C-PCM and a vacuum, 5 runs (3 to 17 atoms): 18 to 223 s each on 4 vCPUs (AMD EPYC, Intel Xeon)."]}